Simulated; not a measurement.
{"property": "how strain changes a hop's barrier", "host": "zinc-blende ZnSe", "formula": "ZnSe", "defect": "an interstitial S", "symbol": "S_i", "method": "Plane-wave PAW DFT, in a supercell of 256 sites with one k-point away from Γ, Gaussian smearing of 0.01 eV and no symmetry, at 0 K and without vibrations, dispersion or spin–orbit coupling. The starts are the lowest form and the highest saddle of the lowest path for long-range travel that a search with elastic bands had found in r²SCAN, without strain and with an older build. r²SCAN relaxed the atoms to 0.005 eV/Å without strain, and to 0.01 at each strain of the series. The saddle, to twice those forces, came from a minimum-mode search that tested its curvature and order once but not its ends, and was mostly followed by relaxations across that mode and our own Newton steps along it. HSE06 and PBEsol each moved the atoms again, without strain. Each method has its own lattice and elastic constants, and its cutoff's middle is 450 eV in r²SCAN, 390 eV in HSE06 and 390 eV in PBEsol. Each relaxed cell was searched for lower electronic states. A strained one starts from the unstrained structure and magnetic order, so another form may come lower under strain. Dipoles come from the stress less the perfect supercell's, averaged over the defect's own symmetry.", "known_error": "This kind missed its check against measurements. The main methods missed five measured migration volumes, all small, by 93% of their mean size on average. Only one was in a host with a gap, germanium, where r²SCAN has the right sign but over twice the size. No saddle's anisotropy was checked. A migration volume can depend on the supercell's size, mostly in oxides and Ge. In r²SCAN a larger supercell changed 13 of 77 migration volumes by over 10% and 0.5 Å³, with a median of 19% among those. Ten of them were among the 32 in oxides, and two among the five in Ge.", "definitions": "Strain and stress are positive in tension. The conventional cell's a lies along x and its b in the plane of x and y, and tensors are listed as xx, yy, zz, yz, xz and xy. The elastic dipole is minus the formation energy's slope in the strain, with the atoms' chemical potentials fixed. The relaxation volume is that energy's slope in the pressure, where 1 Å³ is 6.24 meV/GPa. It's the crystal's change of volume at a fixed number of sites. An atom's listed neighbours are only its nearest, and may leave out bonds that are over about a tenth longer. The barrier is the saddle's energy over the lowest form's, which needn't lie beside it, and leaves out the defect's formation. The migration dipole is the saddle's less the mean over the lowest form's orientations, and a positive migration volume means that pressure raises the barrier. Under biaxial strain the crystal is a film on the named plane with a free face, and under uniaxial stress a bar along the named direction with free sides, both by linear elasticity. Slopes are for the printed orientation under each equivalent plane or direction. The series takes at each sign the one that lowers the energy most, as if the defect could turn, and does so for the form and the saddle separately, so it gives the easiest copy of this hop, which needn't be enough for long-range travel. The barrier's slopes hold only while a strain splits the lowest form's orientations by less than kT.", "notes": ["This charge needn't be the stable one at a given Fermi level."], "host_crystal": {"space_group": "F-43m", "a_b_c_Å": {"r²SCAN": [5.667, 5.667, 5.667], "HSE06": [5.701, 5.701, 5.701], "PBEsol": [5.634, 5.634, 5.634]}, "volume_per_atom_Å3": {"r²SCAN": 22.74, "HSE06": 23.16, "PBEsol": 22.35}, "bulk_modulus_GPa": {"r²SCAN": 65, "HSE06": 62, "PBEsol": 65}, "elastic_constants_in_r²SCAN_GPa": {"C11": 90, "C12": 53, "C44": 41}, "band_gap_eV": {"r²SCAN": 1.88, "HSE06": 2.34, "PBEsol": 1.24}, "gap_under_pressure_meV_per_GPa": {"r²SCAN": 65.6, "HSE06": 72.1, "PBEsol": 60.9}}, "lowest_form": {"charge": 0, "net_spin_μB": 0, "structure_in_r²SCAN": {"point_group_within_0.04_Å": "1", "in_words": "One S lies between the sites, with 1 Se at 2.19 Å and 2 Zn at 2.28 to 2.34 Å. One Se has 1 S at 2.19 Å and 2 Zn at 2.39 to 2.44 Å, and lies 1.10 Å from a site of Se, which in the perfect crystal has 4 neighbours at a mean 2.45 Å. The host's other largest moves are Zn by 0.39 Å, Zn by 0.37 Å, Zn by 0.35 Å and Zn by 0.33 Å.", "nearest_atoms_Å": ["Se 0.01 -1.00 -0.44", "S -0.01 1.00 0.44", "Zn -1.89 1.62 1.56", "Zn 1.21 1.70 -1.43", "Zn -1.97 -1.73 -1.56", "Zn 1.24 -1.81 1.50"]}, "Bader_charges_and_volumes_in_r²SCAN": "S -0.67 e and 24.5 Å³; Se -0.36 e and 26.8 Å³; the perfect host's Se -0.84 e and 30.9 Å³; the perfect host's Zn +0.84 e and 14.6 Å³", "elastic_dipole_eV": {"r²SCAN": [9.8, 13.0, 7.7, 0.9, 0.2, 0.2], "HSE06": [9.3, 12.5, 7.3, 0.7, 0.2, 0.2], "PBEsol": [9.4, 11.6, 6.7, 0.8, 0.2, 0.2]}, "relaxation_volume_Å3": {"r²SCAN": 24.9, "HSE06": 24.9, "PBEsol": 22.7}}, "saddle": {"charge": 0, "net_spin_μB": 0, "structure_in_r²SCAN": {"point_group_within_0.04_Å": "mm2", "in_words": "One S lies between the sites, with 1 Zn at 2.17 Å and 2 Se at 2.47 Å. One Zn has 1 S at 2.17 Å and 2 Se at 2.35 Å, and lies 0.64 Å from a site of Zn, which in the perfect crystal has 4 neighbours at a mean 2.45 Å. The host's other largest moves are Se by 0.52 Å and Se by 0.52 Å.", "nearest_atoms_Å": ["Zn 0.00 0.00 -1.09", "S 0.00 0.00 1.09", "Se 1.51 -1.51 -2.08", "Se -1.51 1.51 -2.08", "Se -1.74 -1.74 1.22", "Se 1.74 1.74 1.22"]}, "Bader_charges_and_volumes_in_r²SCAN": "S -0.54 e and 23.6 Å³; Zn +0.85 e and 15.9 Å³", "elastic_dipole_eV": {"r²SCAN": [9.3, 9.3, 13.3, 0.0, 0.0, 3.0], "HSE06": [8.8, 8.8, 12.7, 0.0, 0.0, 2.7], "PBEsol": [8.7, 8.7, 12.6, 0.0, 0.0, 2.6]}, "relaxation_volume_Å3": {"r²SCAN": 26.0, "HSE06": 25.9, "PBEsol": 24.5}}, "hop": {"largest_moves_between_its_ends": "S by (1.8, 0.8, 0.0) Å, Se by (0.4, 0.7, -0.3) Å and Se by (0.4, 0.7, 0.3) Å", "barrier_eV": {"r²SCAN": 0.3, "HSE06": 0.36, "PBEsol": 0.25}, "migration_dipole_eV": {"r²SCAN": [-0.9, -0.9, 3.2, 0.0, 0.0, 3.0], "HSE06": [-0.9, -0.9, 3.0, 0.0, 0.0, 2.7], "PBEsol": [-0.5, -0.5, 3.3, 0.0, 0.0, 2.6]}, "migration_volume_Å3": {"r²SCAN": 1.1, "HSE06": 1.0, "PBEsol": 1.9}, "slopes_of_the_barrier": {"meV_per_%_of_biaxial_strain": {"(0 0 1)": {"r²SCAN": 55, "HSE06": 53, "PBEsol": 51}, "(0 1 0), (1 0 0)": {"r²SCAN": -33, "HSE06": -31, "PBEsol": -34}}, "meV_per_%_of_strain_under_uniaxial_stress": {"[1 1 0]": {"r²SCAN": -1, "HSE06": 0, "PBEsol": 0}, "[1 -1 0]": {"r²SCAN": 57, "HSE06": 53, "PBEsol": 51}, "[1 0 -1], [0 1 1], [0 1 -1], [1 0 1]": {"r²SCAN": -17, "HSE06": -16, "PBEsol": -17}}}, "classical_rates_with_an_assumed_prefactor_of_1e13_per_s": {"at_400_°C": {"log10_of_hops_per_s": {"r²SCAN": 10.8, "HSE06": 10.3, "PBEsol": 11.1}, "factor_at_1_GPa_of_pressure": {"r²SCAN": 0.89, "HSE06": 0.9, "PBEsol": 0.82}, "range_of_the_methods_in_decades": 0.8}}}, "agreement_of_the_methods": "Each of the defect's volumes and slopes has 3 methods. Of the 7 that aren't close to zero, they agree on every sign, and their range is a median 9% of the largest size.", "series_in_r²SCAN": {"hydrostatic_pressure": {"volume_change_%": [-1.5, 0.0, 1.5], "pressure_GPa": [1.01, 0.0, -0.94], "lowest_form": {"change_in_formation_energy_meV": [155, 0, -150], "mean_distance_from_S_to_its_1_nearest_Se_Å": [2.19, 2.192, 2.193]}, "saddle": {"change_in_formation_energy_meV": [162, 0, -156], "mean_distance_from_S_to_its_1_nearest_Zn_Å": [2.168, 2.173, 2.178]}, "barrier_eV": [0.305, 0.297, 0.291]}, "biaxial_strain_on_(0 0 1)_unless_another_is_named": {"strain_%": [-2.0, -1.0, 0.0, 1.0, 2.0], "stress_GPa": [-1.73, -0.84, 0.0, 0.78, 1.52], "volume_change_per_unit_strain": 0.83, "lowest_form": {"plane": ["(0 1 0)", "(0 1 0)", null, "(0 0 1)", "(0 0 1)"], "change_in_formation_energy_meV": [31, 19, 0, -137, -274], "mean_distance_from_S_to_its_1_nearest_Se_Å": [2.178, 2.185, 2.192, 2.195, 2.199]}, "saddle": {"plane": ["(0 0 1)", "(0 0 1)", null, "(0 1 0)", "(0 1 0)"], "change_in_formation_energy_meV": [60, 30, 0, -119, -241], "mean_distance_from_S_to_its_1_nearest_Zn_Å": [2.172, 2.173, 2.173, 2.177, 2.181]}, "barrier_eV": [0.327, 0.308, 0.297, 0.316, 0.331]}, "uniaxial_stress_along_[1 1 0]_unless_another_is_named": {"strain_%": [-1.0, 0.0, 1.0], "stress_GPa": [-0.83, 0.0, 0.8], "volume_change_per_unit_strain": 0.42, "lowest_form": {"direction": ["[1 0 -1]", null, "[1 1 0]"], "change_in_formation_energy_meV": [6, 0, -72], "mean_distance_from_S_to_its_1_nearest_Se_Å": [2.188, 2.192, 2.194]}, "saddle": {"direction": ["[1 -1 0]", null, "[1 0 -1]"], "change_in_formation_energy_meV": [-15, 0, -59], "mean_distance_from_S_to_its_1_nearest_Zn_Å": [2.172, 2.173, 2.175]}, "barrier_eV": [0.276, 0.297, 0.31]}}, "run_times": ["r²SCAN relaxation and search for lower states of the perfect supercell, in the DFT code (256 atoms): 343 s on 32 vCPUs (Intel Xeon).", "r²SCAN relaxation and search for lower states, in the DFT code (257 atoms): 673 s on 32 vCPUs (AMD EPYC 9755).", "r²SCAN relaxations and searches for lower states under strain of the perfect supercell, in the DFT code, 6 runs (256 atoms): 743 to 1,732 s each on 32 vCPUs (AMD EPYC 9755, Intel Xeon 6975P-C).", "r²SCAN relaxations and searches for lower states under strain, in the DFT code (257 atoms): 5,796 s on 32 vCPUs (AMD EPYC 9755).", "r²SCAN saddle search and search for lower states, in the DFT code (257 atoms): 2,576 s on 32 vCPUs (Intel Xeon 6975P-C).", "r²SCAN saddle searches and searches for lower states under strain, in the DFT code (257 atoms): 4,606 s on 32 vCPUs (AMD EPYC 9755).", "HSE06 relaxation and search for lower states of the perfect supercell, in the DFT code (256 atoms): 89 s on one H100.", "HSE06 relaxation and search for lower states, in the DFT code (257 atoms): 113 s on one H100.", "HSE06 saddle search and search for lower states, in the DFT code (257 atoms): 98 s on one H100.", "PBEsol relaxation and search for lower states of the perfect supercell, in the DFT code (256 atoms): 365 s on 32 vCPUs (AMD EPYC 9755).", "PBEsol relaxation and search for lower states, in the DFT code (257 atoms): 448 s on 32 vCPUs (AMD EPYC 9755).", "PBEsol saddle search and search for lower states, in the DFT code (257 atoms): 487 s on 32 vCPUs (AMD EPYC 9755)."]}